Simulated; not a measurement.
{"formula": "SrGa2O4", "space_group": "P2_1/c", "property": "the electronic and static permittivities, Born charges and optical vibrations at Γ", "method": {"name": "the dielectric response, starting from the crystal as relaxed in RPBE", "program": "our DFT code", "run_in": "RPBE", "as_run": ["Our DFT code calculated the response to a field and the vibrations at Γ by perturbation theory in RPBE, for the relaxed crystal."], "by_quantity": ["birefringence: RPBE, of the electrons alone, at long wavelengths; in size", "refractive index: RPBE, of the electrons alone, at long wavelengths"], "in_general": "Perturbation theory gives the electronic permittivity and, except in most magnets, the Born charges. Where it can't take the ground state's functional, another stands in. Harmonic vibrations give the ions' part. Against measurements, r²SCAN's electronic permittivity was typically 5% off (HSE06's 2%), at worst 31% high or 66% low, and the top frequency 3%. Across 120 crystals, r²SCAN's static permittivity was typically 4% off below 20, and 21% above. Our DFT code gives the electrons' response and force constants. A repeat uses VASP. Our own scripts take slopes where runs give only forces or Berry phases, impose symmetry and sum rules, find the modes, and apply Gonze and Lee's formulas."}, "notes": ["Our DFT code calculated the response to a field and the vibrations at Γ by perturbation theory in RPBE, for the relaxed crystal."], "values": {"electronic_permittivity": 3.35, "static_permittivity": 12.1, "refractive_index": 1.831, "birefringence": 0.046, "lowest_optical_vibration_at_Γ_in_cm⁻¹": 47, "highest_vibration_at_Γ_without_the_longitudinal_shift_in_cm⁻¹": 705, "highest_vibration_at_Γ_with_the_longitudinal_shift_in_cm⁻¹": 717}, "structure": {"cell": {"a": 8.613, "b": 9.23, "c": 10.941, "beta": 94.14}, "sites": [["Sr", "4e", -0.0016, 0.2163, 0.3704], ["Sr", "4e", 0.4674, 0.743, 0.1463], ["Ga", "4e", 0.1792, 0.0603, 0.1388], ["Ga", "4e", 0.2186, 0.563, 0.3691], ["Ga", "4e", 0.2955, 0.1058, 0.6186], ["Ga", "4e", 0.3059, 0.5953, 0.8882], ["O", "4e", 0.0181, 0.0084, 0.8221], ["O", "4e", 0.1547, 0.2462, 0.0726], ["O", "4e", 0.2201, 0.5667, 0.0404], ["O", "4e", 0.2302, 0.7469, 0.2923], ["O", "4e", 0.2611, 0.581, 0.5386], ["O", "4e", 0.2857, 0.0772, 0.2964], ["O", "4e", 0.3445, 0.0639, 0.7859], ["O", "4e", 0.49, 0.1605, 0.5668]], "relaxed_in": "RPBE", "starting_structure": "a calculated one from the Materials Project"}, "notes_on_the_results": {"notes": ["Electronic permittivity ε∞, with the ions held: 3.37 along b, and from 3.26 to 3.43 in the plane of a and c, with a mean of 3.35. Well below the gap and above the vibrations, the mean gives a refractive index of 1.831, and the birefringence is 0.046.", "Born charges in e, as means over directions, with their range over an element's sites: Sr +2.53 to +2.54, Ga +2.65 to +2.71, O −2.00 to −1.95.", "Static permittivity, with the ions free and the cell held: 12.1 along b, and from 9.84 to 14.3 in the plane of a and c, with a mean of 12.1. Of the 8.72 that the ions add to the mean, 1.58 comes from the vibration at 69 cm⁻¹ (kinetic energy 54% Sr, 27% O and 19% Ga), 0.90 from that at 119 cm⁻¹ (49% Sr, 28% Ga and 23% O) and 0.75 from that at 142 cm⁻¹ (39% Sr, 32% O and 29% Ga). The lowest vibration that adds 0.1 or more is at 67 cm⁻¹ (48% Sr, 33% Ga and 20% O), and adds 0.14. The polar vibrations' mean frequency, weighted by what each adds and taken over inverse squares, is 112 cm⁻¹.", "Optical vibrations at Γ, without the longitudinal shift, run from 47 to 705 cm⁻¹, and number 165. The lowest one's kinetic energy is 52% Sr, 25% Ga and 24% O, and the highest one's 94% O. With the field that a long polar wave brings, the highest frequency in any direction is 717 cm⁻¹."]}, "run_times": {"this_calculation": ["Our DFT code, RPBE DFPT Γ-point phonons, permittivity and Born charges with their ground state (56 atoms, 12 k-points, 12-point k-mesh for the density and further k-points of its own for the field's response): 4.4 min on 16 vCPUs (AMD EPYC)."]}}